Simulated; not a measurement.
{"formula": "ScGa2", "space_group": "Imma", "property": "shifts of the vibrations at Γ with pressure", "method": {"name": "harmonic modes at Γ, from force constants by perturbation theory in r²SCAN, in cells with 2% less and more volume, with the shape and atoms relaxed", "program": "The DFT code, with our own scripts for the modes and their slopes", "known_error": "In our only test on a metal, Sb, the slope was nearly twice the measured one, while in 14 insulators without moments, half of 62 measured slopes, all under 10 cm⁻¹ per GPa, were met within 0.4."}, "notes": ["A Grüneisen parameter is −d ln ν/d ln V, and a slope is that times the frequency over the bulk modulus, both at zero pressure and 0 K.", "In our tests, two codes' Grüneisen parameters differed by up to 0.15 for lines above 170 cm⁻¹, and mostly by up to 0.4 for those from 90 to 150, and none under 90 was compared. For a line near 90 cm⁻¹ that pressure softens fast, they were −5.9 and −4.4.", "In our tests on 20 non-magnetic metals in r²SCAN, 1.5 times the k-points along each axis changed the highest line's Grüneisen parameter by 3% or less in 18, and by 10 and 14% in the other two.", "The k-points can move a metal's low modes far: in our tests a denser mesh raised one by half in one metal, and made a large imaginary one real in another."], "caution": "Some of these results are doubtful; see the notes after them.", "values": {"highest_mode_slope_cm-1_per_GPa": 5.3, "highest_mode_gruneisen_parameter": 1.96, "least_gruneisen_parameter_of_modes_from_50_cm-1": 0.9, "modes": [{"frequency_cm-1": 84, "symmetry": "B3g", "allowed_in": "Raman", "gruneisen_parameter": 1.1, "slope_cm-1_per_GPa": 1.1, "kinetic_energy_and_motion": "Ga 100%"}, {"frequency_cm-1": 98, "symmetry": "B1g", "allowed_in": "Raman", "gruneisen_parameter": 1.5, "slope_cm-1_per_GPa": 1.7, "kinetic_energy_and_motion": "Ga 100%"}, {"frequency_cm-1": 110, "symmetry": "Ag", "allowed_in": "Raman", "gruneisen_parameter": 0.9, "slope_cm-1_per_GPa": 1.2, "kinetic_energy_and_motion": "Ga 54%, Sc 46%"}, {"frequency_cm-1": 134, "symmetry": "B1u", "allowed_in": "infrared", "gruneisen_parameter": 1.5, "slope_cm-1_per_GPa": 2.2, "kinetic_energy_and_motion": "Ga 86%"}, {"frequency_cm-1": 156, "symmetry": "B3g", "allowed_in": "Raman", "gruneisen_parameter": 1.9, "slope_cm-1_per_GPa": 3.3, "kinetic_energy_and_motion": "Ga 88%"}, {"frequency_cm-1": 162, "symmetry": "B2u", "allowed_in": "infrared", "gruneisen_parameter": 1.5, "slope_cm-1_per_GPa": 2.8, "kinetic_energy_and_motion": "Ga 87%"}, {"frequency_cm-1": 186, "symmetry": "B1u", "allowed_in": "infrared", "gruneisen_parameter": 1.84, "slope_cm-1_per_GPa": 3.9, "kinetic_energy_and_motion": "Sc 62%, Ga 38%"}, {"frequency_cm-1": 199, "symmetry": "B2g", "allowed_in": "Raman", "gruneisen_parameter": 2.04, "slope_cm-1_per_GPa": 4.6, "kinetic_energy_and_motion": "Sc 97%"}, {"frequency_cm-1": 200, "symmetry": "Ag", "allowed_in": "Raman", "gruneisen_parameter": 2.17, "slope_cm-1_per_GPa": 4.9, "kinetic_energy_and_motion": "Ga 59%, Sc 41%"}, {"frequency_cm-1": 201, "symmetry": "B3u", "allowed_in": "infrared", "gruneisen_parameter": 2.07, "slope_cm-1_per_GPa": 4.7, "kinetic_energy_and_motion": "Sc 76%, Ga 24%"}, {"frequency_cm-1": 213, "symmetry": "B2u", "allowed_in": "infrared", "gruneisen_parameter": 1.45, "slope_cm-1_per_GPa": 3.5, "kinetic_energy_and_motion": "Sc 63%, Ga 37%"}, {"frequency_cm-1": 228, "symmetry": "Ag", "allowed_in": "Raman", "gruneisen_parameter": 1.56, "slope_cm-1_per_GPa": 4.0, "kinetic_energy_and_motion": "Ga 87%"}, {"frequency_cm-1": 234, "symmetry": "Au", "allowed_in": "neither Raman nor infrared", "gruneisen_parameter": 1.73, "slope_cm-1_per_GPa": 4.6, "kinetic_energy_and_motion": "Ga 100%"}, {"frequency_cm-1": 239, "symmetry": "B2g", "allowed_in": "Raman", "gruneisen_parameter": 1.56, "slope_cm-1_per_GPa": 4.2, "kinetic_energy_and_motion": "Ga 97%"}, {"frequency_cm-1": 239, "symmetry": "B3g", "allowed_in": "Raman", "gruneisen_parameter": 1.96, "slope_cm-1_per_GPa": 5.3, "kinetic_energy_and_motion": "Sc 88%"}], "bulk_modulus_GPa": 89, "percent_change_of_axes_for_1_percent_of_volume": {"a": 0.21, "b": 0.38, "c": 0.41}}, "structure": {"cell": {"a": 4.086, "b": 6.6, "c": 7.868}, "sites": [["Sc", "4e", 0, 0.25, 0.0596], ["Ga", "8h", 0, 0.0466, 0.6588]], "relaxed_in": "r²SCAN", "starting_structure": "a measured one from the Crystallography Open Database"}, "ground_state": {"method": "r²SCAN", "program": "dft", "energy_above_hull_meV_per_atom": 0, "magnetic_order": "none"}, "notes_on_the_results": {"notes": ["If it's really a metal, free electrons largely hide the infrared lines.", "A separate calculation of its harmonic spectrum, by frozen waves, found no imaginary mode at its own wavevectors.", "The remaining notes are on the crystal's structure and ground state.", "Learned potentials relaxed some other structures of this formula and put them higher, and DFT didn't calculate them, so one may still be lower."]}, "run_times": {"this_property": ["r²SCAN relaxation in a fixed cell, 6 runs (6 atoms, 864 k-points): from 5 s (1 step) to 16 s (4 steps) on 16 vCPUs (AMD EPYC), summing to 65 s.", "r²SCAN DFPT Γ-point phonons with their ground state, 3 runs (6 atoms, 864 k-points): 5.2 to 5.8 min each on 16 vCPUs (AMD EPYC), summing to 16 min.", "Together these used 4.7 vCPU-hours."]}}